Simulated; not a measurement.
{"formula": "RbCr(SO4)2", "space_group": "P-3", "property": "effective masses", "method": {"name": "r²SCAN+U without spin–orbit coupling or phonons, as the bare bands' conductivity masses, averaged over each edge's carriers at 300 K", "program": "The DFT code and BoltzTraP2 26.3.1"}, "notes": ["A carrier's mass is the harmonic mean over directions.", "The distance to the next band is the least at one k-point, among the states within 0.1 eV of the edge.", "A density-of-states mass is that of one band with both spins which would hold as many carriers.", "The moments are held in their order, which a real crystal may have lost at 300 K. Another order, even of nearly the same energy, can halve or double a heavy mass.", "Values are capped at 50 mₑ. A heavier mass is only rough, and the interpolation's noise can make it far too light.", "These masses can depend strongly on the U, and with the same U two codes differed by a quarter in one of our tests. Real carriers in such a crystal may hop as small polarons, which are left out.", "Coordinates of k are in the reciprocal axes of the conventional cell.", "The remaining notes are on the crystal's structure and ground state.", "In our tests on oxides, the gap in r²SCAN with a U missed measured ones by 0.5 eV on average, and was about as often too wide as too narrow.", "r²SCAN+U can choose the wrong magnetic order, or give one to a crystal that really has none."], "caution": "Some of these results are doubtful; see the notes after them.", "values": {"electron_mass_mₑ": "over 50", "electron_masses_by_direction_mₑ": {"in the ab plane": 41, "along c": "over 50"}, "electron_density_of_states_mass_mₑ": 28, "effective_density_of_conduction_states_at_300_K_per_cm3": 3.7e+21, "conduction_bottom_at": "near k = (0.25, −0.12, 0.38)", "distance_to_the_next_conduction_band_of_its_spin_eV": 0.0, "distance_to_the_conduction_bottom_of_the_other_spin_eV": 0.79, "hole_mass_mₑ": 13, "hole_masses_by_direction_mₑ": {"in the ab plane": 11, "along c": 24}, "hole_density_of_states_mass_mₑ": 14, "effective_density_of_valence_states_at_300_K_per_cm3": 1.3e+21, "valence_top_at": "L", "distance_to_the_next_valence_band_of_its_spin_eV": 0.16, "distance_to_the_valence_top_of_the_other_spin_eV": 0.72}, "structure": {"cell": {"a": 4.8, "c": 8.377}, "sites": [["Rb", "1a", 0, 0, 0], ["Cr", "1b", 0, 0, 0.5], ["S", "2d", "1/3", "2/3", 0.3], ["O", "2d", "1/3", "2/3", 0.1268], ["O", "6g", 0.0626, 0.3569, 0.3592]], "relaxed_in": "r²SCAN+U (U = 1 eV on Cr)", "starting_structure": "a calculated one from the Open Quantum Materials Database"}, "ground_state": {"method": "r²SCAN+U", "program": "dft", "energy_above_hull_meV_per_atom": 0, "magnetic_order": "ferromagnetic", "kind_of_order_is_decided_in_this_method": false}, "notes_on_the_results": {"notes": ["Electrons, whose edge lies at a point near k = (0.25, −0.12, 0.38): 40.7 mₑ in the ab plane and 160 along c, with a harmonic mean of 54. Their density-of-states mass, that of one band with both spins which would hold as many carriers as all their valleys do, is 28.2 mₑ. At the edge's own wavevector, the next band of its spin lies 0.03 eV higher. Among the states within 0.1 eV of the edge, that vertical distance falls to zero. The other spin's edge lies about 0.79 eV higher.", "The remaining notes are on the crystal's structure and ground state.", "The magnetic order is undecided, since the lowest states are too close to rank with confidence."], "on_the_method": {"known_error": "We have no test on magnets or on bands as narrow as its electrons' and holes', whose masses depend strongly on the functional and the U, and whose real carriers often hop as small polarons."}}, "run_times": {"this_property": ["r²SCAN+U single point with band energies, 5 runs (12 atoms, 8×8×8 k-mesh, spin-polarised): from 10 s (bands at 2 k-points) to 28 s (bands at 320 k-points) on 16 vCPUs (AMD EPYC), summing to 1.7 min.", "BoltzTraP2, band interpolation and Boltzmann transport (12 atoms, 5 bands, 329 irreducible k-points): 5 s on 4 vCPUs (Intel Xeon).", "Together these used 27 vCPU-minutes."]}}